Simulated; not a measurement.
{"formula": "MgRh3In2", "space_group": "P4/mmm", "property": "Bader charges", "method": {"name": "r²SCAN, with Bader's analysis of the density", "program": "our DFT code", "known_error": "In our tests on over 100 crystals, our DFT code's and VASP's mean charges of an element differed by 0.01 e in the median, and by about 0.3 e at most, in perchlorates, where our DFT code's match a calculation with all the electrons."}, "notes": ["Sites are numbered by element in the order of the structure's list, and are given only where an element's atoms differ by 0.05 e or more.", "A Bader charge is not an oxidation state: in a salt it's usually smaller, and in an alloy it also counts how the atoms share the space.", "Our own script averages the atoms' charges, and gives any maximum of the density on a bond between two like atoms of a non-metal or metalloid to those atoms.", "Electrons between the atoms, as in an electride, count as an atom's unless the density has a maximum there."], "structure": {"cell": {"a": 3.175, "c": 9.453}, "sites": [["Mg", "1a", 0, 0, 0], ["Rh", "1d", 0.5, 0.5, 0.5], ["Rh", "2h", 0.5, 0.5, 0.1637], ["In", "2g", 0, 0, 0.3272]], "relaxed_in": "r²SCAN", "starting_structure": "a calculated one from the Alexandria database"}, "values": {"mean_charges_e": {"Mg": 1.59, "Rh": -0.97, "In": 0.66}, "charges_of_unlike_sites_e": {"Rh1": -0.67, "Rh2": -1.12}, "mean_basin_volumes_Å3": {"Mg": 5.3, "Rh": 20.1, "In": 14.8}}, "ground_state": {"method": "r²SCAN", "program": "our DFT code", "energy_above_hull_meV_per_atom": 40, "magnetic_order": "none"}, "notes_on_the_results": {"notes": ["The remaining notes are on the crystal's structure and ground state.", "The crystal lies 40 meV per atom above another structure of this formula, one built by analogy with a form of ScRh₃In₂, in space group P-3m1."]}, "run_times": {"this_property": ["Our DFT code, r²SCAN single point with Bader charges (6 atoms, 968 k-points): 28 s on 4 vCPUs (Intel Xeon)."]}}